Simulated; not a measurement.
{"property": "core-level binding energies and their shifts (XPS)", "surface": "hydroxylated wurtzite ZnO(0001), with 5.6 bridging OH per nm²", "species": "What this step leaves on the surface.", "step": "Oxidant's insertion, on hydroxylated wurtzite ZnO(0001), with 5.6 bridging OH per nm²: first ZnEt₂ binds at O–H and loses Et as C₂H₆; and in this step N₂O puts one oxygen into the grafted atom's bond to Et", "equation": "O–ZnEt* + N₂O → O–Zn(OEt)* + N₂", "notation": "A star marks what is bound to the surface. The atoms before a grafted atom count the surface's hydrogens that its ligands have taken, and it may be bonded to more. Et is ethyl.", "molecules": ["ZnEt₂, diethylzinc (DEZ)", "N₂O, nitrous oxide"], "structure_from": "r²SCAN+rVV10 in our DFT code relaxed it, after a search with a learned potential. In that functional the step's energy is -3.06 eV, where a negative one is downhill. That doesn't show that the step occurs, and the product may have lower forms.", "series": ["Core levels after a step on several surfaces: first ZnEt₂ binds at X–H and loses Et as C₂H₆; and in this step N₂O puts one oxygen into the grafted atom's bond to Et, changing the surface", "Core levels after a step on hydroxylated wurtzite ZnO(0001), with 5.6 bridging OH per nm²: first ZnEt₂ binds at O–H and loses Et as C₂H₆; and in this step a molecule puts one oxygen into the grafted atom's bond to Et, changing the molecule"], "slab": "The slab was cut from the bulk crystal, with 4 bilayers, of which the lowest 2 are held. It has one OH for every two top Zn, at places that were sought with the learned potential PET-MAD and ranked in r²SCAN+rVV10. Its back has H on half of the O, which fills its bands. Here its cell has 55 O, 49 Zn, 16 H and 2 C in all, on 1.08 nm², which makes 0.92 of the added species per nm². The slab is undoped, so the field of the crystal's spontaneous polarisation isn't screened by carriers.", "definition": "A binding energy is the energy that takes one electron out of that atom's core shell, with the other electrons relaxed and the nuclei held, as in the main line of an X-ray photoelectron spectrum (XPS). It counts from the clean face's vacuum level, with the substrate's own lines held where they are on the clean face, as spectra are aligned in practice. A measured spectrum counts from the sample's Fermi level, and so lies several eV lower, so it's the distances between the lines here, the substrate's included, that compare with one. A shift is this line less the other, so that a positive one is a higher binding energy. Its initial-state part is the change in the depth of the shell's Kohn–Sham level without a hole, and its final-state part is the rest, which is negative where the hole is better screened. Satellites, multiplets and vibrations are left out.", "method": "Plane-wave PAW DFT in VASP 6.6.1, in r²SCAN, HSE06 and PBEsol, all on that one structure, with a cutoff of 450 eV, real-space projectors, Gaussian smearing of 0.05 eV, the Γ point, and the Coulomb kernel cut off across the vacuum. The PAW files are O, Zn, H and C. Each energy is the difference of two self-consistent total energies, with and without the hole (ΔSCF). The hole is spherical and has no spin, and the rest of the core is frozen. The runs have no spin. The electron leaves the slab. Our own classical correction turns the thin slab, with a hole in every cell, into a thick solid with one hole. It treats the hole as a charge in a layered dielectric (after Komsa and Pasquarello, Phys. Rev. Lett. 110, 095505, 2013), whose permittivity is the slab's own answer to a field in r²SCAN. With a hole the bands' fillings are held, with few or no empty bands, so VASP's warnings of too few bands and of their order are expected. The energy is minimised until a step gains under 3 meV, or for at most 16 steps (twice, if those still gain over 30), in PBEsol from the ground state's orbitals, and then in each other functional from the last one's. That aims at the state which grows out of the ground state, though where the hole pulls an empty level down, electrons can drift into it. Charges are Bader's, from critic2, and count the hole's own. They're only a rough guide to a shift, since a hole makes its atom's basin swell, and the border between two atoms of one element moves easily. So a species' gain of Bader electrons overstates what the hole draws from the slab, most of all where its atom is bonded to the surface. A bond here is a distance within about 0.4 Å of the sum of two covalent radii.", "scale": "The calculation gives only differences, so each functional is made to match one measured line of each element, which no shift depends on: Zn 2p3/2 at 1021.8 eV from the Fermi level in zinc (as given by the X-Ray Data Booklet), with HSE06 made to match r²SCAN on ZnMe2 gas instead; O 1s at 539.9 eV in H2O gas (as given by Ozaki et al., 2016); C 1s at 290.84 eV in CH4 gas (as given by Wang and Chong, 2025). ", "known_errors": "Our lab check was on OH, water and small molecules on oxides, half of them on TiO₂. r²SCAN missed 14 measured shifts between two lines of one element in one sample by 0.30 eV on average, or 11% of their mean size (HSE06 by 0.31 eV and PBEsol by 0.29 eV), and by 1.1 at most, and had the right sign in 14 of the 14 of 0.2 eV or more. It missed 4 distances between lines of unlike elements by 0.34 eV on average, or 0.16% (HSE06 by 0.26 eV and PBEsol by 0.53 eV), and by 0.5 at most. That met our own marks. It had no case like this one, with such a species on this sort of substrate, so these values' errors may be larger. The scale of Zn is set in a metallic crystal, and carries over to other materials less well. On such scales r²SCAN's binding energies of gases were off from measurements by -0.1 to +0.1 eV for Sn, -1.2 to -0.3 eV for Ti, -1.1 to -0.3 eV for Cr, +0.3 to +0.4 eV for Fe and +0.2 to +0.9 eV for Co (at most 0.3%), and no other element was tested. A distance between such a line and another element's has that error too, and shifts between like compounds should be surer. On the molecules by which we chose the PAW files, r²SCAN's shifts differed on average from those of all-electron PySCF, whose whole core relaxes, by 0.14 eV for Zn (6%; 3 molecules; 0.29 eV in the final-state part alone), 0.03 eV for O (2%; 8 molecules; 0.05 eV in the final-state part alone) and 0.05 eV for C (1%; 10 molecules; 0.03 eV in the final-state part alone). In tests on a few insulators and semiconductors, a line moved by 0.03 eV on average and 0.16 at most with the holes twice as far apart, at the same coverage (21 holes, in PBEsol); by 0.03 eV on average and 0.10 at most with a thicker slab (9 holes, in PBEsol); by 0.01 eV on average and 0.08 at most with a finer k-mesh (15 holes, in PBEsol); by 0.03 eV on average and 0.13 at most with a cutoff of 600 eV and exact projectors (9 holes, in r²SCAN). Between our thin slabs of one compound, the distance of the substrate's own lines from each other varies by up to about 0.4 eV (0.7 in SrTiO₃). No shift of a surface species from a free molecule was checked against measurements, and such a one also has the error of the face's vacuum level. The lines are for this coverage, and include the field of the species in the other cells. In three PBEsol tests outside metals, a quarter of the coverage moved a line by 0.14 to 0.37 eV, or 14 to 27% of the species' change to the vacuum level. A line also depends on its structure: bonds 0.02 Å shorter moved one molecule's Hf 4f by 0.22 eV.", "not_calculated": "The lines of 1 further sort of atom in or beside the species.", "substrate": {"about": "Its own lines are of a hole on one atom near the clean slab's middle, which is only 5 Å under its outermost atoms, moved by their initial-state shifts to the mean of that element's atoms there.", "doubt": "This polar slab has a field of its own, which tilted the inner levels by about 0.14 eV a bilayer in a PBEsol test of one ending. That lowers the top's lines against the substrate's own by roughly 0.2 eV, which isn't taken out, and can be most of a shift.", "binding_energy_eV": {"Zn 2p3/2": {"r²SCAN": 1024.07, "HSE06": 1024.06, "PBEsol": 1024.09}, "O 1s": {"r²SCAN": 533.28, "HSE06": 533.11, "PBEsol": 533.52}}, "standard_deviation_of_those_atoms'_levels_in_r²SCAN_eV": {"Zn": 0.13, "O": 0.07}, "electronic_permittivity_in_the_slab's_middle_in_r²SCAN": 4.7, "change_of_the_vacuum_level_from_the_clean_face's_in_r²SCAN_eV": 1.39}, "lines": [{"line": "Zn 2p3/2", "atom": "Zn1", "which_is": "Zn in C2H5OZn, bonded to O, and to 2 O of the surface", "atoms_like_it_with_itself": 1, "bond_lengths_ang": {"O": [1.98], "surface O": [1.81, 1.91]}, "height_over_the_clean_face's_outermost_heavy_atom_ang": 0.9, "binding_energy_eV": {"r²SCAN": 1024.49, "HSE06": 1024.54, "PBEsol": 1024.46}, "shifts": [{"from": "the substrate's own line", "eV": {"r²SCAN": 0.42, "HSE06": 0.48, "PBEsol": 0.37}, "initial-state_part_in_r²SCAN_eV": 0.25, "final-state_part_in_r²SCAN_eV": 0.17}, {"from": "free ZnEt2's Zn bonded to 2 C", "eV": {"r²SCAN": -3.93, "HSE06": -3.87, "PBEsol": -3.9}, "initial-state_part_in_r²SCAN_eV": -3.06, "final-state_part_in_r²SCAN_eV": -0.87}], "in_r²SCAN": {"bader_charge_without_and_with_the_hole_e": [1.21, 1.79], "species'_gain_of_bader_electrons_with_the_hole": 0.34, "correction_for_the_hole's_images_already_included_eV": 3.1}}, {"line": "O 1s", "atom": "O2", "which_is": "O in C2H5OZn, bonded to C and Zn, and to Zn of the surface", "atoms_like_it_with_itself": 1, "bond_lengths_ang": {"C": [1.42], "Zn": [1.98], "surface Zn": [1.98]}, "height_over_the_clean_face's_outermost_heavy_atom_ang": 0.7, "binding_energy_eV": {"r²SCAN": 534.16, "HSE06": 534.1, "PBEsol": 534.3}, "shifts": [{"from": "the substrate's own line", "eV": {"r²SCAN": 0.89, "HSE06": 0.98, "PBEsol": 0.78}, "initial-state_part_in_r²SCAN_eV": 0.04, "final-state_part_in_r²SCAN_eV": 0.85}, {"from": "free N2O's O bonded to N", "eV": {"r²SCAN": -7.64, "HSE06": -7.59, "PBEsol": -7.52}, "initial-state_part_in_r²SCAN_eV": -4.78, "final-state_part_in_r²SCAN_eV": -2.86}], "in_r²SCAN": {"bader_charge_without_and_with_the_hole_e": [-1.21, -0.73], "species'_gain_of_bader_electrons_with_the_hole": 0.29, "correction_for_the_hole's_images_already_included_eV": 3.15}}, {"line": "C 1s", "atom": "C3", "which_is": "C in C2H5OZn, bonded to 2 H, O and C", "atoms_like_it_with_itself": 1, "bond_lengths_ang": {"H": [1.1, 1.1], "O": [1.42], "C": [1.51]}, "height_over_the_clean_face's_outermost_heavy_atom_ang": 1.4, "binding_energy_eV": {"r²SCAN": 289.32, "HSE06": 289.36, "PBEsol": 289.27}, "shifts": [{"from": "free ZnEt2's C bonded to 2 H, C and Zn", "eV": {"r²SCAN": -0.14, "HSE06": -0.1, "PBEsol": -0.34}, "initial-state_part_in_r²SCAN_eV": 0.62, "final-state_part_in_r²SCAN_eV": -0.76}], "in_r²SCAN": {"bader_charge_without_and_with_the_hole_e": [0.56, -0.57], "species'_gain_of_bader_electrons_with_the_hole": 0.19, "correction_for_the_hole's_images_already_included_eV": 3.28}}, {"line": "C 1s", "atom": "C4", "which_is": "C in C2H5OZn, bonded to 3 H and C", "atoms_like_it_with_itself": 1, "bond_lengths_ang": {"H": [1.09, 1.09, 1.09], "C": [1.51]}, "height_over_the_clean_face's_outermost_heavy_atom_ang": 2.9, "binding_energy_eV": {"r²SCAN": 288.21, "HSE06": 288.23, "PBEsol": 288.21}, "shifts": [{"from": "free ZnEt2's C bonded to 3 H and C", "eV": {"r²SCAN": -2.16, "HSE06": -2.15, "PBEsol": -2.2}, "initial-state_part_in_r²SCAN_eV": -1.18, "final-state_part_in_r²SCAN_eV": -0.98}], "in_r²SCAN": {"bader_charge_without_and_with_the_hole_e": [0.02, -1.09], "species'_gain_of_bader_electrons_with_the_hole": 0.17, "correction_for_the_hole's_images_already_included_eV": 3.55}}, {"line": "O 1s", "atom": "O5", "which_is": "surface O bonded to H and Zn, and to Zn of the species", "atoms_like_it_with_itself": 1, "bond_lengths_ang": {"H": [0.97], "Zn": [1.98], "species Zn": [1.91]}, "hydrogen_bonds": ["donated to O, 2.08 Å from the H"], "height_over_the_clean_face's_outermost_heavy_atom_ang": 0.6, "binding_energy_eV": {"r²SCAN": 534.35, "HSE06": 534.27, "PBEsol": 534.43}, "shifts": [{"from": "the substrate's own line", "eV": {"r²SCAN": 1.08, "HSE06": 1.16, "PBEsol": 0.9}, "initial-state_part_in_r²SCAN_eV": -0.04, "final-state_part_in_r²SCAN_eV": 1.12}], "in_r²SCAN": {"bader_charge_without_and_with_the_hole_e": [-1.3, -0.82], "correction_for_the_hole's_images_already_included_eV": 3.06}}, {"line": "Zn 2p3/2", "atom": "Zn6", "which_is": "surface Zn bonded to 3 O, and to O of the species", "atoms_like_it_with_itself": 1, "bond_lengths_ang": {"O": [1.96, 2.01, 2.01], "species O": [1.98]}, "height_over_the_clean_face's_outermost_heavy_atom_ang": -1.3, "binding_energy_eV": {"r²SCAN": 1024.27, "HSE06": 1024.32, "PBEsol": 1024.24}, "shifts": [{"from": "the substrate's own line", "eV": {"r²SCAN": 0.2, "HSE06": 0.26, "PBEsol": 0.15}, "initial-state_part_in_r²SCAN_eV": 0.08, "final-state_part_in_r²SCAN_eV": 0.12}], "in_r²SCAN": {"bader_charge_without_and_with_the_hole_e": [1.28, 1.86], "correction_for_the_hole's_images_already_included_eV": 2.89}}, {"line": "O 1s", "atom": "O7", "which_is": "surface O bonded to Zn, and to Zn of the species", "atoms_like_it_with_itself": 1, "bond_lengths_ang": {"Zn": [1.9], "species Zn": [1.81]}, "hydrogen_bonds": ["accepted from O, 1.87 Å from the H"], "height_over_the_clean_face's_outermost_heavy_atom_ang": 0.6, "binding_energy_eV": {"r²SCAN": 531.6, "HSE06": 531.42, "PBEsol": 531.9}, "shifts": [{"from": "the substrate's own line", "eV": {"r²SCAN": -1.68, "HSE06": -1.7, "PBEsol": -1.62}, "initial-state_part_in_r²SCAN_eV": -1.71, "final-state_part_in_r²SCAN_eV": 0.03}], "in_r²SCAN": {"bader_charge_without_and_with_the_hole_e": [-1.22, -0.75], "correction_for_the_hole's_images_already_included_eV": 3.06}}, {"line": "O 1s", "atom": "O8", "which_is": "surface O bonded to H and 2 Zn", "atoms_like_it_with_itself": 1, "bond_lengths_ang": {"H": [0.99], "Zn": [2.01, 2.01]}, "hydrogen_bonds": ["donated to O, 1.87 Å from the H"], "height_over_the_clean_face's_outermost_heavy_atom_ang": 0.2, "binding_energy_eV": {"r²SCAN": 533.33, "HSE06": 533.2, "PBEsol": 533.48}, "shifts": [{"from": "the substrate's own line", "eV": {"r²SCAN": 0.05, "HSE06": 0.09, "PBEsol": -0.04}, "initial-state_part_in_r²SCAN_eV": -0.68, "final-state_part_in_r²SCAN_eV": 0.73}], "in_r²SCAN": {"bader_charge_without_and_with_the_hole_e": [-1.29, null], "correction_for_the_hole's_images_already_included_eV": 2.97}}, {"line": "O 1s", "atom": "O9", "which_is": "surface O bonded to H and 2 Zn", "atoms_like_it_with_itself": 1, "bond_lengths_ang": {"H": [0.96], "Zn": [2.05, 2.05]}, "hydrogen_bonds": ["accepted from O, 2.08 Å from the H"], "height_over_the_clean_face's_outermost_heavy_atom_ang": 0.2, "binding_energy_eV": {"r²SCAN": 534.51, "HSE06": 534.43, "PBEsol": 534.61}, "shifts": [{"from": "the substrate's own line", "eV": {"r²SCAN": 1.24, "HSE06": 1.32, "PBEsol": 1.08}, "initial-state_part_in_r²SCAN_eV": 0.18, "final-state_part_in_r²SCAN_eV": 1.06}], "in_r²SCAN": {"bader_charge_without_and_with_the_hole_e": [-1.29, -0.81], "correction_for_the_hole's_images_already_included_eV": 2.98}}], "agreement_of_the_functionals": {"shifts_whose_sign_they_agree_on": 10, "shifts_whose_sign_they_disagree_on": 0, "other_shifts_within_0.1_eV_of_zero_in_one_or_more": 1, "their_mean_span": "0.15 eV, or 8% of the shifts' mean size"}, "clean_face's_top_atoms'_binding_energies_in_r²SCAN_eV": ["O bonded to H and 3 Zn, 0.0 Å deep: 534.63", "Zn bonded to 5 O, 1.1 Å deep: 1024.53", "Zn bonded to 4 O, 1.4 Å deep: 1024.38", "O bonded to 4 Zn, 1.7 Å deep: 533.29", "O bonded to 4 Zn, 2.1 Å deep: 533.06"], "structure": {"about": "In Å, with z along the outward normal. The atoms with lines are numbered, and the rest of the species and the slab's nearest atoms follow.", "cell_ang": [[11.174, 0.0, 0.0], [-5.587, 9.677, 0.0], [0.0, 0.0, 25.0]], "atoms": ["Zn1 0.00 0.00 0.00", "O2 1.95 -0.27 -0.22", "C3 2.81 0.63 0.46", "C4 2.63 0.52 1.96", "O5 -0.73 -1.74 -0.31", "Zn6 1.98 -0.17 -2.19", "O7 -0.66 1.66 -0.29", "O8 0.61 4.10 -0.77", "O9 0.58 -4.33 -0.78", "H 3.31 1.19 2.49", "H 2.80 -0.50 2.29", "H 1.61 0.81 2.23", "H 3.85 0.40 0.19", "H 2.61 1.67 0.14", "H 0.88 -4.91 -0.08", "H -0.18 -2.51 -0.11", "H 0.21 3.31 -0.32", "Zn -0.91 1.48 -2.16", "O 0.12 -0.15 -2.85", "Zn -0.91 -1.73 -2.29", "O 2.86 1.57 -2.66", "O 2.87 -1.90 -2.68", "Zn 1.76 3.19 -2.15", "Zn -0.75 4.51 -2.19", "Zn 1.81 -3.51 -2.19", "Zn -0.78 -4.85 -2.23", "O 0.04 -3.26 -3.03", "O 0.03 2.93 -3.09", "H 0.85 -8.14 -0.02", "Zn -0.80 -8.15 -2.27", "Zn 1.80 6.41 -2.20", "O -2.71 -4.87 -2.65", "O 0.84 -8.14 -0.98", "O -0.01 6.17 -2.95", "O 2.89 -5.13 -2.65", "Zn 1.83 -6.76 -2.24", "Zn 2.85 1.49 -4.69", "O 0.00 -6.49 -2.95"]}, "run_times": ["the ground state of a slab in VASP, in PBEsol and then r²SCAN and then HSE06, with its answer to a field (122 atoms): 3,108 s on 16 vCPUs (AMD EPYC).", "a core hole of a slab in VASP, in PBEsol and then r²SCAN and then HSE06, 9 runs (122 atoms): 726 to 1,663 s each on 16 vCPUs (AMD EPYC, Intel Xeon)."]}